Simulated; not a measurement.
{"what": "The least recoil energy that knocks AlF off a surface, as in sputtering and in the ion step of plasma atomic layer etching", "surface": "a rearranged form of amorphous Al₂O₃ with F", "kick": "It's given to the group AlF, led by its Al, with ligands that it shared with its neighbours, along the outward normal. All its atoms get the same velocity, whereas a real collision usually hits one. Of a recoil of the Al alone, only 59% would be the motion of the group as a whole, so its threshold could be quite different.", "series": "Other records change the material, its ending, the modifier, its coverage, the kicked atoms or the angle.", "method": "Born–Oppenheimer molecular dynamics in plane-wave PAW DFT, with r²SCAN in VASP, a cutoff of 400 eV and no dipole correction. It has Γ alone, Gaussian smearing of 0.08 eV, whose free energy it follows, and the PAW files Al, F, H and O.", "search": "The kicked atoms are given one common velocity, and the rest start still, at 0 K. Velocity Verlet moves them on VASP's forces, with no thermostat and a time step that keeps each move under about 0.1 Å. As bonds stretch, the electrons are solved again from spin-polarised starts, and a lower state is taken. A trial near the threshold then goes back to about where that state became the lower. The energy that it still gains is added to the outward motion of the kicked atoms and their ligands. A trial ends once the leading atom has turned back, or has come clear, with whatever it carries, by 2.5 Å more than the covalent radii's sum and at least 4 Å, or by 0.8 Å less once it's over the whole slab and pulled by under 0.2 eV/Å. One that does neither in 1.6 ps or 700 steps, or that nears the slab's next image, counts as not leaving. One that is clear counts as leaving if it has energy to spare. That is its kinetic energy along the normal, less the binding that remains and the numerical drift of the total energy, of which a hot molecule, or one with atoms that weren't kicked, is charged only its rise's share. The binding comes from the slab and the fragment calculated apart, each neutral and as it stands. Kicks are tried until one that takes it off and one that doesn't lie within 6%. That assumes that a stronger kick never does less, which can fail where the atom runs into others or can take them with it. Where that seemed likely, a weaker kick was tried too.", "limits": "This is one site and one direction, and counts only the first flight. What leaves is taken to be neutral, and the electrons stay in their lowest state that was found. Their total spin is free to change, which a real flight may be too quick for, and would then cost more. There are no vibrations, which would spread the threshold, and no spin–orbit coupling, which would lower it for a heavy open-shell atom. It isn't the ion energy at which sputtering begins, since an ion passes on only part of its energy, and that has to be turned outwards.", "check_against_measurements": "Three thresholds in r²SCAN were checked against electron-beam damage. A threshold's largest part is the energy to free an atom, which was checked by 24 elements' cohesive energies, without zero-point or spin–orbit terms. In r²SCAN those are a mean of 0.36 eV (6%) off, and the differences between elements 0.51 eV (25%), of which 94% have the right sign. The three thresholds meet the marks that were set beforehand, and those differences miss theirs, of 20%. Neither check has a surface of this sort, so it's unchecked.", "slab": "Al₃₆F₈H₆O₅₃, over 111 Å². The slab was cut from a glass that the learned potential PET-MAD-S 1.6 quenched from the melt, and that r²SCAN+rVV10 relaxed to zero stress. Its lower part is held, and carries three split water molecules. That potential placed the water, and annealed the slab, and r²SCAN+rVV10 then chose among several forms. The top's F atoms took the places of the hydroxyls from four split water molecules. This is one patch of 1.1 nm² of one glass, whose sites differ from each other and from other patches'. All that, and any count in its name, describes the surface as it was first made. A further search with nothing added, on learned potentials and then in DFT, found a rearranged form, which is the start here. Its energy against the first, in eV a cell, is -1.16 in r²SCAN+rVV10, -1.45 in RPBE and -1.20 in rev-vdW-DF2. Back bonds broken: 5 Al–O and 3 Al–F. New ones: 3 Al–F and 3 Al–O. Some F has gone into the slab, down to 3.6 Å under its top cation. A real surface needn't have this form. Its lattice is r²SCAN+rVV10's, from our DFT code. Its free atoms were relaxed in r²SCAN in VASP, to a largest force of 0.04 eV/Å.", "threshold_in_r²SCAN": {"eV": 19.9, "between_eV": [19.87, 20.1], "found": "where the spare energy vanishes, by interpolation", "the_Al_leaves_just_above_it_as": "AlFO", "note": "After a kick of 19.87 eV, AlFO comes clear, but too slowly along the normal to get away. It then still has 3.0 eV of sideways motion, and wasn't followed further, so it might bounce off, and a kick under this threshold remove it in the end."}, "the_kicked_atoms": {"about": "In r²SCAN, before the kick. Bonds are judged by distance, up to 1.25 times the covalent radii's sum, but none is counted between a compound's cations, and only one for an H on a non-metal. Bader's charges scatter by about 0.1 e between like atoms.", "kicked_mass_Da": 46.0, "depth_of_the_Al_under_the_highest_atom_Å": 2.74, "bonds_to_the_rest_Å": {"Al–O": [1.69, 1.79, 1.79], "F–Al": [1.93]}, "bonds_within_the_group_Å": {"Al–F": [1.82]}, "Bader_charges_e": {"the_kicked_Al": 2.49, "the_whole_group": 1.6, "mean_of_the_atoms_that_hold_it": {"Al": 2.53, "O": -1.64}}, "the_slab's_gap_on_these_k_points_eV": 4.74}, "frozen_removal_energy": {"about": "The energy to take the kicked atoms far away with every atom frozen, theirs and the slab's, as single points on the r²SCAN structure. The slab and the free atoms are each neutral, and each the lowest that a few starting spins led to. The other methods start from r²SCAN's electronic states, and only rVV10 has long-range dispersion. Nothing relaxes, so it's more than a desorption energy.", "eV": {"r²SCAN": 13.23, "r²SCAN+rVV10": 13.47, "PBEsol": 12.79, "RPBE": 11.25, "HSE06": 12.93}, "the_methods": "agree that it costs energy", "spread_eV": 2.22, "spread_%_of_r²SCAN's": 16.8, "moments_in_r²SCAN_μB": {"free AlF": 0, "the slab that is left": 2.0}}, "trials_in_r²SCAN": [{"kick_eV": 18.83, "outcome": "the Al turned back", "after_fs": 128, "steps_calculated": 89, "highest_rise_of_the_group's_centre_Å": 4.19, "drift_of_the_total_energy_%_of_the_kick": 0.9}, {"kick_eV": 19.87, "outcome": "AlFO comes clear, but would fall back", "after_fs": 163, "steps_calculated": 108, "highest_rise_of_the_group's_centre_Å": 4.94, "kinetic_energy_along_the_normal_eV": 0.27, "binding_that_remains_eV": 0.24, "spare_eV": -0.09, "drift_of_the_total_energy_%_of_the_kick": 1.2}, {"kick_eV": 20.1, "outcome": "AlFO leaves", "after_fs": 154, "steps_calculated": 105, "highest_rise_of_the_group's_centre_Å": 5.13, "kinetic_energy_along_the_normal_eV": 0.52, "binding_that_remains_eV": 0.2, "spare_eV": 0.19, "drift_of_the_total_energy_%_of_the_kick": 1.1}, {"kick_eV": 21.21, "outcome": "AlFO leaves", "after_fs": 121, "steps_calculated": 91, "highest_rise_of_the_group's_centre_Å": 5.44, "kinetic_energy_along_the_normal_eV": 1.93, "binding_that_remains_eV": 0.12, "spare_eV": 1.69, "gained_by_changes_of_spin_state_eV": 0.03, "drift_of_the_total_energy_%_of_the_kick": 0.9}, {"kick_eV": 23.54, "outcome": "AlFO leaves", "after_fs": 101, "steps_calculated": 89, "highest_rise_of_the_group's_centre_Å": 5.69, "kinetic_energy_along_the_normal_eV": 4.53, "binding_that_remains_eV": 0.11, "spare_eV": 4.28, "gained_by_changes_of_spin_state_eV": 0.07, "drift_of_the_total_energy_%_of_the_kick": 0.8}], "the_slowest_flight_that_left": {"about": "In r²SCAN, after the kick of 20.1 eV. The rise, the kinetic energy and the pull are along the normal, for the centre of mass of the kicked atoms with any ligands that hung on them, less any that have broken away. Their moment is that within the PAW spheres, which hold only part of it.", "columns": ["fs", "rise_Å", "kinetic_energy_eV", "the_cell's_potential_energy_eV", "pull_back_eV_per_Å", "moment_μB"], "rows": [[5.92, 0.54, 18.51, 1.58, 4.18, 0.0], [12.05, 1.06, 16.12, 3.72, 5.17, 0.0], [18.43, 1.56, 13.26, 5.71, 6.18, 0.0], [24.96, 2.02, 10.33, 7.39, 6.54, 0.0], [33.74, 2.54, 6.84, 9.08, 6.7, 0.0], [43.86, 3.02, 3.97, 9.81, 4.36, 0.0], [57.46, 3.54, 3.43, 11.56, 2.15, 0.0], [72.03, 4.01, 1.49, 13.43, 4.56, 0.0], [97.56, 4.52, 1.39, 13.18, 0.86, 0.0], [132.38, 5.02, 0.28, 12.63, 2.52, 0.0]], "hardest_pull_eV_per_Å": 6.72, "at_a_rise_of_Å": 2.36, "as_AlFO_comes_clear": {"angle_from_the_normal_deg": 66, "kinetic_energy_of_its_sideways_motion_eV": 2.68, "kinetic_energy_of_its_rotation_and_vibration_eV": 0.9, "kinetic_energy_of_the_slab_eV": 3.29, "largest_move_of_an_atom_of_the_slab_Å": 0.76}}, "tests_of_the_method": {"The frozen removal energy in r²SCAN on a shifted 2×2 mesh": {"eV": 13.23, "difference_eV": 0.0, "difference_%": 0.0}}, "structure": {"about": "In Å, with atoms counted from 0.", "cell": [[10.363, 0.0, 0.0], [-0.074, 10.699, 0.0], [0.0, 0.0, 25.4]], "symbols": ["Al", "Al", "O", "O", "O", "Al", "O", "Al", "O", "O", "O", "Al", "O", "O", "O", "Al", "O", "Al", "Al", "Al", "Al", "O", "O", "O", "O", "Al", "O", "O", "O", "Al", "O", "Al", "O", "Al", "Al", "O", "O", "O", "O", "Al", "O", "O", "Al", "O", "H", "H", "O", "H", "H", "O", "H", "H", "Al", "Al", "O", "O", "O", "O", "O", "Al", "O", "Al", "Al", "O", "O", "Al", "O", "Al", "O", "Al", "Al", "O", "Al", "O", "Al", "O", "O", "Al", "Al", "O", "Al", "O", "O", "O", "Al", "O", "Al", "Al", "O", "O", "Al", "Al", "O", "O", "O", "F", "F", "F", "F", "F", "F", "F", "F"], "positions": [[1.776, 5.05, 4.104], [1.059, 2.227, 4.485], [7.309, 9.059, 3.923], [9.895, 2.857, 3.856], [2.843, 6.349, 4.106], [8.641, 10.293, 4.097], [2.407, 3.369, 4.13], [9.449, 4.684, 4.081], [7.394, 1.112, 4.008], [9.609, 8.793, 4.656], [0.419, 4.942, 5.326], [3.141, 7.388, 5.432], [5.21, 2.731, 4.013], [3.776, 9.044, 5.201], [1.708, 0.529, 4.281], [8.071, 7.672, 4.858], [9.387, 0.712, 5.424], [8.473, 2.212, 4.85], [3.864, 3.176, 5.336], [5.698, 9.097, 4.78], [2.936, 10.63, 5.5], [1.593, 7.613, 6.329], [4.031, 1.361, 5.509], [7.882, 4.029, 4.639], [8.667, 6.339, 3.703], [10.305, 8.272, 6.16], [9.011, 7.104, 6.36], [6.329, 7.542, 5.528], [4.096, 6.629, 6.674], [0.954, 4.024, 6.782], [0.801, 2.328, 6.245], [0.226, 0.58, 6.739], [2.728, 4.054, 6.619], [5.694, 1.061, 4.626], [6.879, 4.149, 6.114], [1.936, 10.629, 6.955], [9.971, 9.604, 7.252], [5.972, 10.427, 5.972], [5.134, 4.168, 6.174], [5.875, 6.843, 7.183], [7.274, 5.504, 7.122], [7.605, 2.534, 6.503], [4.009, 4.947, 7.604], [0.467, 5.129, 2.828], [0.559, 4.656, 2.0], [9.216, 6.821, 3.071], [5.081, 10.394, 3.52], [5.632, 10.403, 2.731], [5.85, 3.325, 3.611], [9.748, 10.666, 2.761], [9.607, 0.713, 2.198], [1.074, 0.032, 3.696], [8.891, 5.938, 7.686], [1.949, 7.225, 8.035], [10.119, 4.625, 7.927], [5.207, 5.763, 8.671], [2.472, 5.643, 8.563], [9.887, 1.321, 8.223], [0.261, 7.442, 8.69], [5.952, 10.183, 7.724], [2.327, 1.406, 9.437], [9.736, 4.351, 9.748], [2.55, 10.398, 8.685], [8.641, 5.891, 9.496], [2.71, 8.535, 8.901], [10.032, 9.144, 8.902], [6.325, 8.404, 8.232], [8.185, 1.786, 8.0], [0.599, 5.505, 10.536], [5.814, 2.834, 11.829], [0.463, 1.204, 9.764], [4.432, 10.56, 8.654], [5.068, 5.817, 10.424], [0.86, 10.187, 9.584], [3.581, 2.547, 9.855], [3.339, 4.043, 10.67], [8.795, 8.553, 10.0], [7.004, 8.412, 9.936], [2.828, 8.298, 10.676], [7.217, 0.479, 8.469], [8.932, 2.544, 12.015], [3.487, 6.651, 10.887], [9.433, 1.133, 10.956], [6.472, 6.938, 10.762], [2.317, 5.364, 10.32], [6.113, 4.517, 11.19], [4.944, -0.034, 10.424], [7.846, 10.913, 11.475], [4.881, 1.727, 10.744], [6.495, 9.962, 10.719], [9.962, 7.014, 10.425], [7.644, 5.523, 11.054], [8.774, 4.119, 11.288], [7.282, 1.835, 12.006], [3.63, 9.714, 11.137], [8.88, 6.652, 11.841], [1.113, 7.953, 11.174], [9.795, 2.575, 13.418], [4.32, 3.224, 8.436], [5.055, 3.026, 13.286], [8.34, 9.924, 12.709], [8.274, 3.189, 9.05], [10.861, 3.005, 10.037]], "held_atoms": [0, 1, 2, 3, 4, 5, 6, 7, 8, 9, 10, 11, 12, 13, 14, 15, 16, 17, 18, 19, 20, 21, 22, 23, 24, 25, 26, 27, 28, 29, 30, 31, 32, 33, 34, 35, 36, 37, 38, 39, 40, 41, 42, 43, 44, 45, 46, 47, 48, 49, 50, 51], "kicked_atoms": [78, 96], "direction_of_the_kick": [0, 0, 1], "moves_of_over_0.2_Å_by_the_end_of_the_trial_at_20.1_eV": {"O 55": [0.15, -0.19, -0.13], "O 56": [-0.16, -0.19, -0.09], "O 58": [-0.02, 0.09, 0.18], "O 60": [-0.21, -0.14, -0.01], "Al 62": [-0.23, -0.15, 0.04], "Al 69": [-0.2, -0.04, 0.37], "Al 72": [-0.05, -0.07, -0.2], "O 73": [-0.24, -0.11, 0.19], "Al 74": [-0.3, -0.16, 0.21], "O 75": [-0.67, -0.31, 0.18], "Al 78": [2.67, 1.32, 4.85], "O 79": [-0.23, 0.08, 0.17], "Al 80": [-0.26, 0.01, -0.04], "O 81": [0.05, -0.36, -0.48], "O 82": [-0.25, -0.02, -0.06], "O 85": [-0.22, -0.12, 0.1], "Al 86": [0.41, 0.39, -0.28], "O 88": [-0.25, -0.09, 0.36], "Al 90": [-0.21, -0.09, -0.04], "Al 91": [-0.13, -0.18, 0.01], "O 93": [-0.21, -0.08, 0.07], "O 94": [0.5, -0.02, 3.74], "F 96": [5.09, 0.52, 5.52], "F 97": [-0.35, -0.02, 0.02], "F 98": [-0.02, -0.22, 0.34], "F 99": [0.17, 0.06, 0.53], "F 102": [-0.22, -0.09, 0.03]}}, "run_times": ["r²SCAN relaxation in VASP (103 atoms): 289 s on 32 vCPUs (Intel Xeon).", "single point in VASP (r²SCAN), 8 runs (100 to 103 atoms): 47 to 531 s each on 32 vCPUs (AMD EPYC, Intel Xeon).", "single points of a free atom or molecule in VASP, in several spin states (r²SCAN), 5 runs (2 to 3 atoms): 42 to 64 s each on 16 vCPUs (AMD EPYC, Intel Xeon).", "a leg of a r²SCAN trajectory in VASP, 8 runs (103 atoms): 146 to 4,733 s each on 32 vCPUs (AMD EPYC, Intel Xeon).", "single points in VASP (r²SCAN, r²SCAN+rVV10, PBEsol, RPBE), 2 runs (101 to 103 atoms): 62 to 257 s each on 32 vCPUs (AMD EPYC, Intel Xeon).", "single points of a free atom or molecule in VASP, in several spin states (r²SCAN, r²SCAN+rVV10, PBEsol, RPBE) (2 atoms): 64 s on 16 vCPUs (Intel Xeon).", "r²SCAN single point in VASP, with Bader's charges by critic2 (103 atoms): 87 s on 32 vCPUs (AMD EPYC).", "single points in VASP (r²SCAN, HSE06), 2 runs (101 to 103 atoms): 308 to 985 s each on 32 vCPUs (AMD EPYC, Intel Xeon).", "single points of a free atom or molecule in VASP, in several spin states (r²SCAN, HSE06) (2 atoms): 48 s on 16 vCPUs (AMD EPYC)."]}